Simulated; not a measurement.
{"film": "amorphous In–Hf oxide (In:Hf = 5:1)", "defect": "one H in an oxygen vacancy", "series": "Single H atoms in oxygen vacancies in amorphous In–Hf oxide (In:Hf = 5:1), from site to site", "method": "Plane-wave PAW DFT in our DFT code, at the one k-point (¼, ¼, ¼) and at the film's own fixed lattice. r²SCAN found the structures, with the middle of a smooth cutoff at 330 eV in the searches and then at 540 eV. HSE06, DD-PBE0 and HISS are single points at those structures, at 510 eV. DD-PBE0 has 1/ε∞ = 0.243 of exact exchange, by the film's calculated ε∞, and HISS is a double range-separated hybrid. An even number of electrons was relaxed without spin, and then tested for a lower magnetic state in r²SCAN, but in the hybrids only at saddles with a narrow gap. \"HSE06, relaxed\" is no single point, but has each structure converged again in HSE06. At each charge DFT relaxed starting structures about the site, and for a full shell that stayed there a learned potential proposed more. The lowest form at the site was taken, which needn't be the lowest in the cell. Where hops were searched, it then settled, step by step, into any lower minimum that it reaches with its electrons kept, either over less than 0.2 eV or, if that minimum is no hop away, by a way no higher than its lowest hop. Values are for the settled form unless they say otherwise. Only forms with the H on metal were searched, and a hydroxyl beside trapped electrons may lie lower, as one did by 1.1 eV in r²SCAN in a cell of amorphous SnO₂. Further electrons count as the defect's if a metal within 4.2 Å of the H has a good share of them, so their trap may be a new bond beside it. Some starts at −1 moved metals, an O or the H by 1 to 3 Å to make room for one, and how fast such a form arises is unknown. The learned potential followed up only the first round of those starts, and only where that gave a new or lower form. A formation energy has the Fermi level at the conduction edge, counts O from ½O₂ and H from ½H₂ at rest, and has Kumagai and Oba's correction for a charge's images. A level (q/q′) is the Fermi level at which those charges tie. Levels are counted from the same method's conduction edge in the perfect cell, with its atoms at rest, so a negative one is in the gap and a positive one in the band. That edge is at Γ, from a 2×2×2 mesh. Electrons that spread over more than a quarter of the atoms are the band's, and give no value. Atoms' shares and charges, lengths and harmonic wavenumbers are r²SCAN's. A free energy adds the ideal gas and three modes for each atom that comes or goes, and no other change in the film's vibrations or edges. To see whether the glass itself had relaxed, each full shell's form was undone, with any missing O put back in the best of up to 25 holes. A form one hop away wasn't, and may include such a gain. It's the end of one of the lowest few hops, and others may end lower. A metal counts as bonded to O and to H within 2.65 and 2.45 Å for In and 2.75 and 2.45 Å for Hf. A bond to O is broken or made if it passes that by 0.15 Å on both sides. Coordinates are in Å from the O, the vacant site, the H or the middle of two H.", "film's_making": "The film is modelled by 6 cubic and periodic cells of 155 atoms, with no surface and no hydrogen of their own. They're fully oxidised (In at +3, Hf at +4), so no cation dopes them, and they have no carriers. A learned potential cooled each from a melt, at 30 K/ps from 1,900 to 700 K, at no pressure. Its cations began mixed at random, and cells so small can't show whether they would separate. 5 more of this film's cells were dropped for beginning to crystallise. r²SCAN relaxed the cells to zero pressure, though a cube keeps a shear stress, mostly of 1 to 2 GPa, and aged them: it put a vacancy (neutral, and +2) or a proton at each O, or a hydride beside each metal atom, relaxed, undid that and relaxed again, and kept forms that were over 0.04 eV lower with no O–O or metal–metal bond. A wider search can still find lower ones. A sputtered or ALD film isn't made so, and its structure may differ.", "known_errors": "A random sample of defects was repeated, across some tens of amorphous oxides of In or Sn with various other cations. At the same structures, 34 r²SCAN levels differed in VASP by 0.03 eV, and 70 formation energies by 0.05 (root mean squares; 2 and 4% of the gap). From each method's conduction edge, 136 levels lay on average 0.53 eV higher in r²SCAN than in the RPA with G₀W₀'s edge, and 0.38 higher in HSE06 (20 and 14% of G₀W₀'s gap). DD-PBE0's and HISS's differed from the RPA's by 2 and 4% of it (root mean squares), though their gaps are 19 and 23% wider. None of those was a one-electron level, or that of a hydroxyl's own search. The following tests are of the same methods in amorphous In–Ga–Zn oxides, and not in this film. At 34 sites r²SCAN's search was repeated with twice the effort and another seed. Of their 60 forms, 49 kept their energy within 0.05 eV. Seven came out lower, by up to 0.4 eV (about 30% of r²SCAN's gap), and four higher, by up to 0.75. Forms in five compositions were relaxed again in cells eight times as large, in r²SCAN at the lower cutoff and with no new search. Some bare vacancies then gave their electrons to the band, and fell by 0.4 to 1.5 eV (30% of r²SCAN's gap or more), so the small cell can hold forms that a film wouldn't. They were all three neutral ones whose filled level lay within 0.3 eV of the conduction edge, three of 13 from there to 0.7, and seven of nine at +1 within 0.6, but none of 13 deeper forms. With electrons kept at the defect, 39 levels moved by 0.05 eV (root mean square; 4% of that gap), and 81 formation energies by 0.06, but 20 others, in which more than five atoms move over 0.5 Å, by 0.18 (15%). Those tests were made before starts that rearrange the film were added at −1. With about twice the starts, that form's energy then stayed within 0.05 eV at 11 of 16 sites, fell at two, by up to 0.7 eV (about half of r²SCAN's gap), and rose at three, by up to 0.5. In cells eight times as large, 20 forms with two electrons trapped beside one H were relaxed again too. Five of the nine whose filled level lay over r²SCAN's conduction edge or within 0.3 eV of it gave them to the band, but none of 11 deeper ones. With their electrons kept, their levels moved by 0.05 eV (root mean square; 3% of r²SCAN's gap).", "lab_check": "Nothing that this method gives for defects in this film has been checked against measurements. Against six measured amorphous oxides with Sn or Mg, HSE06's gaps were on average 31% too narrow, and HISS's and DD-PBE0's 12 and 15% off (root mean squares). What follows is of the same method in oxides of In, Ga and Zn alone. We found no measured thermodynamic level or formation energy of this defect in an amorphous film, so those and their trends with composition are unchecked. In crystalline ZnO, r²SCAN makes H on an O site a shallow donor, as is observed. Five of hydrogen's harmonic wavenumbers in crystalline ZnO and In₂O₃ were 5.3% from measured ones in r²SCAN (root mean square, with the stretches' anharmonicity taken out), which just misses our bar of 5%. This defect's two were 8% low and 5% high. HSE06's gap of amorphous InGaZnO₄ is 21% under measured ones, and DD-PBE0's and HISS's are 8 to 9% over.", "cell": {"atoms": "In50 Hf10 O95", "side_Å": 12.64, "film's_density_g/cm³": 7.47}, "site": "cell 1, site 151 (In3), an O that was chosen at random, apart from its cell's others", "that_O_in_the_perfect_film": {"its_metals_(and_how_many_O_each_has)": "In at 2.05 Å (5 O), In at 2.09 Å (6 O), In at 2.13 Å (6 O)", "Bader_charge_e": -1.27, "electron's_potential_energy_over_the_mean_at_O_eV": 0.67, "atoms_within_3.5_Å_xyz": "O 0.00 0.00 0.00; In -1.40 0.87 1.22; In 2.09 0.03 0.05; In -0.48 0.89 -1.88; O 1.70 0.16 -2.03; O -1.15 2.39 -0.39; O -2.75 -0.52 0.29; O 2.15 -0.09 2.12; O -0.60 -2.07 2.12; O 2.17 -2.08 -0.50; O -0.10 2.12 2.31; O -1.57 -0.63 -2.69; In 0.75 -3.07 0.67; O 2.45 2.23 0.20; In 0.59 3.23 0.51; O -1.11 -3.27 -0.46"}, "cell's_gap_eV": {"r²SCAN": 1.62, "HSE06": 2.54, "DD-PBE0": 3.18, "HISS": 3.42, "HSE06, relaxed": 2.63}, "calculated_static_permittivity_in_the_correction": 18.2, "charges": [{"charge": "+1", "starting_structures": "28", "hydrogen_is": "H on metal", "hydrogen": [{"nearest_O_Å": 2.64, "its_metals": "In at 1.86 Å (4 O), In at 2.01 Å (5 O)", "Bader_charge_e": -0.46}], "from_the_chosen_site_Å": 0.35, "film's_change": {"furthest_move": "In by 0.35 Å"}, "atoms_within_3.5_Å_xyz": "H 0.00 0.00 0.00; In -1.43 0.81 0.87; In 1.99 0.08 -0.22; O 1.40 0.26 -2.22; O -1.13 2.25 -0.81; O 1.99 -0.11 1.83; O -0.72 -2.00 1.79; In -0.64 1.02 -2.52; O -2.76 -0.53 -0.08; O -0.19 2.13 1.97; O 2.00 -2.03 -0.86; In 0.63 -3.08 0.36; O 2.33 2.26 -0.09; In 0.48 3.26 0.17; O -1.66 -0.66 -3.01", "H's_wavenumbers_cm⁻¹": [1504, 751, 691], "formation_energy_eV": {"r²SCAN": 2.5, "HSE06": 2.52, "DD-PBE0": 2.8, "HISS": 3.16, "HSE06, relaxed": 2.56}, "of_which_the_images'_correction_in_r²SCAN_eV": 0.08, "to_add_for_a_free_energy_eV": {"for its O, against 0.2 bar of O₂": {"100 °C": -0.39}, "for its H, against 0.05 bar of H₂": {"100 °C": 0.3}, "note": "Those two gases can't be in equilibrium together. In H₂, water sets a far lower potential for O, which wasn't calculated."}}, {"charge": "0", "starting_structures": "9, of which 6 gave electrons to the conduction band", "hydrogen_is": "H on metal", "hydrogen": [{"nearest_O_Å": 2.721, "its_metals": "In at 1.93 Å (5 O), In at 2.00 Å (4 O)", "Bader_charge_e": -0.5}], "trapped_electrons": {"of_the_highest_filled_level": "In with 4 O has 33% (and gains 0.53 e), In with 4 O has 4% (and gains 0.15 e)", "closest_of_those_metals": "In–In at 3.45 Å, against 3.73 in the perfect film"}, "has_settled_at_another_O_site": {"its_metals_(and_how_many_O_each_has)": "In at 2.11 Å (6 O), In at 2.13 Å (5 O), In at 2.22 Å (6 O), In at 2.23 Å (5 O)", "Bader_charge_e": -1.3, "electron's_potential_energy_over_the_mean_at_O_eV": -0.36}, "from_the_chosen_site_Å": 1.81, "film's_change": {"furthest_move": "O by 3.75 Å", "move_over_0.5_Å": "6 O and 1 In", "bonds_broken": "7 In–O", "bonds_made": "8 In–O"}, "trapped_electrons'_Kohn–Sham_level_eV": {"r²SCAN": -0.11, "HSE06": -0.53, "DD-PBE0": -1.14, "HISS": -1.02, "HSE06, relaxed": -0.58}, "formation_energy_eV": {"r²SCAN": 5.01, "HSE06": 4.93, "DD-PBE0": 4.94, "HISS": 5.33, "HSE06, relaxed": 4.95}}, {"charge": "−1", "starting_structures": "91, of which 61 gave electrons to the conduction band, 1 went to another place or bonding and 2 trapped their charge elsewhere in the film", "hydrogen_is": "H on metal", "hydrogen": [{"nearest_O_Å": 2.604, "its_metals": "In at 1.83 Å (4 O), In at 1.97 Å (5 O)", "Bader_charge_e": -0.45}], "trapped_electrons": {"of_the_highest_filled_level": "In with 4 O has 23% (and gains 0.70 e), In with 4 O has 13% (and gains 0.39 e)", "closest_of_those_metals": "In–In at 2.86 Å, against 3.53 in the perfect film"}, "from_the_chosen_site_Å": 0.46, "film's_change": {"furthest_move": "O by 1.31 Å", "move_over_0.5_Å": "4 O", "bonds_broken": "4 In–O", "bonds_made": "5 In–O and 1 Hf–O"}, "atoms_within_3.5_Å_xyz": "H 0.00 0.00 0.00; In -1.37 0.98 0.71; In 1.97 -0.09 -0.09; O 1.56 -0.71 1.96; O 1.49 0.30 -2.18; O -0.88 2.34 -0.93; O -2.64 -0.46 -0.27; O -0.73 -2.21 1.65; In -0.51 1.04 -2.67; O 2.26 1.77 0.93; O 2.03 -2.07 -0.99; O -0.55 1.87 2.40; In 0.67 -3.13 0.29; In 1.02 3.26 -0.21", "H's_wavenumbers_cm⁻¹": [1592, 763, 686], "trapped_electrons'_Kohn–Sham_level_eV": {"r²SCAN": -0.32, "HSE06": -0.82, "DD-PBE0": -1.44, "HISS": -1.29, "HSE06, relaxed": -0.77}, "formation_energy_eV": {"r²SCAN": 4.58, "HSE06": 4.37, "DD-PBE0": 4.06, "HISS": 4.62, "HSE06, relaxed": 4.28}, "of_which_the_images'_correction_in_r²SCAN_eV": 0.06, "to_add_for_a_free_energy_eV": {"for its O, against 0.2 bar of O₂": {"100 °C": -0.39}, "for its H, against 0.05 bar of H₂": {"100 °C": 0.3}, "note": "Those two gases can't be in equilibrium together. In H₂, water sets a far lower potential for O, which wasn't calculated."}}], "level_(+1/−1)_from_the_conduction_edge_eV": {"r²SCAN": 1.04, "HSE06": 0.93, "DD-PBE0": 0.63, "HISS": 0.73, "HSE06, relaxed": 0.86}, "stable_charge_at_the_conduction_edge,_before_any_hop": {"r²SCAN": "+1", "HSE06": "+1", "DD-PBE0": "+1", "HISS": "+1", "HSE06, relaxed": "+1"}, "those_methods_agree_on_it": true, "formation_energy_of_this_site's_vacancy_with_no_H,_before_any_settling_elsewhere,_by_charge_eV": {"+2": {"r²SCAN": 2.28, "HSE06": 2.53, "DD-PBE0": 3.1, "HISS": 3.73, "HSE06, relaxed": 2.62}, "0": {"r²SCAN": 3.7, "HSE06": 3.5, "DD-PBE0": 3.5, "HISS": 4.02, "HSE06, relaxed": 3.49}}, "energy_of_filling_it_from_H₂,_for_each_H,_with_electrons_at_the_conduction_edge_eV": {"from charge 0 to +1": {"r²SCAN": -1.2, "HSE06": -0.99, "DD-PBE0": -0.7, "HISS": -0.86, "HSE06, relaxed": -0.93}, "from charge +2 to +1": {"r²SCAN": 0.22, "HSE06": -0.01, "DD-PBE0": -0.3, "HISS": -0.56, "HSE06, relaxed": -0.06}}, "notes": ["At charge 0, in r²SCAN, HSE06 and relaxed HSE06, the highest filled level lies over the conduction edge or within 0.6 eV of it, so in a larger cell the band may take its electrons.", "At charge −1, a start whose charge was trapped further off, and so doesn't count as this defect's, lay 0.2 eV lower in the search."], "note_on_the_runs": "A run of rough relaxations has up to four, with the time of all and the steps of the longest.", "run_times": ["rough r²SCAN relaxations of a search, in our DFT code, 65 runs (155 atoms): 74 to 3,514 s each on 4 vCPUs (AMD EPYC, AMD EPYC 9755, Intel Xeon).", "relaxations with a learned potential, and not DFT, 2 runs (155 atoms): 8 s each on one shared H100.", "r²SCAN relaxation and single point, in our DFT code, 6 runs (155 atoms): 307 to 593 s each on 8 vCPUs (AMD EPYC, AMD EPYC 9755, Intel Xeon).", "single points in HSE06, DD-PBE0, HISS, with the search for lower states, in our DFT code, 5 runs (155 atoms): 44 to 115 s each on one H100.", "HSE06 relaxation and single point, in our DFT code, 5 runs (155 atoms): 23 to 53 s each on one H100.", "single points in HSE06, DD-PBE0, HISS, with the search for lower states, in our DFT code (155 atoms): 957 s on 16 vCPUs (AMD EPYC).", "HSE06 relaxation and single point, in our DFT code (155 atoms): 511 s on 16 vCPUs (AMD EPYC).", "r²SCAN force constants by finite differences, in our DFT code, 3 runs (155 atoms): 141 to 797 s each on 8 vCPUs (AMD EPYC, Intel Xeon).", "the molecule O₂ in each method, in our DFT code (2 atoms): 53 s on one H200.", "the molecule H₂ in each method, in our DFT code (2 atoms): 69 s on one H200.", "single points in r²SCAN, HSE06, DD-PBE0, HISS, with the search for lower states, in our DFT code (155 atoms): 121 s on one H100.", "single points in HSE06, with the search for lower states, in our DFT code (155 atoms): 41 s on one H100."]}